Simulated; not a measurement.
{"formula": "Fe(SO4)(OH)", "space_group": "C2/c", "property": "effective masses", "method": {"name": "r²SCAN+U without spin–orbit coupling or phonons, as the bare bands' conductivity masses, averaged over each edge's carriers at 300 K", "program": "The DFT code and BoltzTraP2 26.3.1"}, "notes": ["A carrier's mass is the harmonic mean over directions.", "The distance to the next band is the least at one k-point, among the states within 0.1 eV of the edge.", "The moments are held in their order, which a real crystal may have lost at 300 K. Another order, even of nearly the same energy, can halve or double a heavy mass.", "Values are capped at 50 mₑ. A heavier mass is only rough, and the interpolation's noise can make it far too light.", "These masses can depend strongly on the U, and with the same U two codes differed by a quarter in one of our tests. Real carriers in such a crystal may hop as small polarons, which are left out.", "The remaining notes are on the crystal's structure and ground state.", "In our tests on oxides, the gap in r²SCAN with a U missed measured ones by 0.5 eV on average, and was about as often too wide as too narrow.", "r²SCAN+U can choose the wrong magnetic order, or give one to a crystal that really has none."], "caution": "Some of these results are doubtful; see the notes after them.", "values": {"electron_mass_mₑ": 19, "electron_masses_by_direction_mₑ": {"along b": 12, "along [101]": 13, "along [10−1]": "over 50"}, "electron_density_of_states_mass_mₑ": 14, "effective_density_of_conduction_states_at_300_K_per_cm3": 1.3e+21, "distance_to_the_next_conduction_band_of_its_spin_eV": 0.0, "hole_mass_mₑ": 2.8, "hole_masses_by_direction_mₑ": {"at 4° from c": 1.5, "at 4° from the normal to the bc plane": 3.3, "along b": 9.3}, "hole_density_of_states_mass_mₑ": 5.2, "effective_density_of_valence_states_at_300_K_per_cm3": 2.9e+20, "distance_to_the_next_valence_band_of_its_spin_eV": 0.0}, "structure": {"cell": {"a": 7.431, "b": 7.178, "c": 7.372, "beta": 119.78}, "sites": [["Fe", "4a", 0, 0, 0], ["H", "4e", 0, 0.2289, 0.25], ["S", "4e", 0, 0.6166, 0.25], ["O", "4e", 0, 0.0938, 0.25], ["O", "8f", 0.0026, 0.2657, 0.9159], ["O", "8f", 0.1818, 0.4929, 0.3398]], "relaxed_in": "r²SCAN+U (U = 2.5 eV on Fe)", "starting_structure": "a calculated one from the Open Quantum Materials Database"}, "ground_state": {"method": "r²SCAN+U", "program": "dft", "energy_above_hull_meV_per_atom": 0, "magnetic_order": "antiferromagnetic"}, "notes_on_the_results": {"notes": ["Electrons: 12.5 mₑ along b, 13.0 along [101] and 780 along [10−1], with a harmonic mean of 18.9. Their density-of-states mass, with all bands and valleys, is 14.2 mₑ. At the edge's own wavevector, the next band of its spin lies 0.13 eV higher. Among the states within 0.1 eV of the edge, that vertical distance falls to zero.", "The magnetic cell is twice as large as the crystal's primitive cell. That folds the bands, so the next band can be the same one, brought from another wavevector."], "on_the_method": {"known_error": "We have no test on magnets or on bands as narrow as its electrons', whose masses depend strongly on the functional and the U, and whose real carriers often hop as small polarons."}}, "run_times": {"this_property": ["r²SCAN+U single point with band energies, 7 runs (32 atoms, 120 k-points, spin-polarised): from 29 s (bands at 52 k-points) to 69 s (bands at 320 k-points) on 16 vCPUs, summing to 5.5 min.", "BoltzTraP2, band interpolation and Boltzmann transport (32 atoms, 28 bands, 637 irreducible k-points): 53 s on 4 vCPUs (AMD EPYC).", "Together these used 91 vCPU-minutes."]}}